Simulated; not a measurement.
{"step": "SiH(CH3)3* → Si(CH3)3* + H*", "face": "Ni(111)", "about": "Part of a network of reactions for the thermal atomic layer deposition of Ni on itself. The slab was cut from the crystal at rev-vdW-DF2's lattice (a = 3.497 Å), and is 6.1 Å thick, with its lowest 50% of atoms held. It's a magnet in rev-vdW-DF2, with up to 0.7 μB on an atom, and the learned potentials that proposed its structures take no spin. In rev-vdW-DF2's tests of this slab with Cl, CO and an adatom, a finer k-mesh than the energies' moved an energy of adsorption by up to 0.01 eV (0.8%), a wider cell (where the site was the same) by 0.007 eV (0.4%), and more held layers by 0.01 eV (0.6%), where the percentages are of those energies' mean size. r²SCAN+rVV10 makes the clean slab a stronger magnet than rev-vdW-DF2 does (0.81 μB an atom against 0.65), and can stand apart on it: counted from CH₄ and H₂, it puts a C atom 0.48 eV higher, against at most 0.13 on the pure metals without spin.", "method": "Plane-wave PAW DFT in our DFT code. rev-vdW-DF2 made the structures and vibrations, from starts that learned potentials proposed, and r²SCAN+rVV10, optB88-vdW and RPBE are single points on those structures. optB88-vdW is close kin to rev-vdW-DF2, so their agreement shows little, and RPBE has no dispersion, so it binds large fragments too weakly. A star marks what is adsorbed. Each fragment is alone in its cell on a clean face, where a film that grows is crowded and rough. Energies are electronic, with no zero-point energy unless they say so. The slab is Ni64, with its lowest 32 atoms held, in a cell of 0.85 nm² by 25 Å, with a dipole correction. Its k-mesh is 2×2 shifted for structures and 3×3 shifted for energies, which are extrapolated from a Gaussian smearing of 0.2 eV. Each energy had a search for lower electronic states. rev-vdW-DF2's also tested for a magnet, and the other methods have spin only where it found one. Wavenumbers are with the slab held still, so by the reduced mass the stretch of a bond to one of its atoms is too low, by up to about half where that atom is much the lighter. Reactants and products are each at their lowest found, and apart, from runs that aren't among those timed here. For a metal complex that any cycle doses, a whole silane, H2, O2, O3 and N2O, that is only among the forms in which it lands from the gas. Free molecules and solids were relaxed in rev-vdW-DF2 too, in cells and meshes of their own, and each method has one cutoff for them and the slab. Atoms count as bonded within 1.22 times the sum of their covalent radii plus 0.1 Å, and hollows of different stacking aren't told apart.", "search": "The learned potential PET-MAD began 18 scans and 40 guesses with the bonds half made, and refined the lowest, which it also tried at 24 other places. Another learned potential climbed from 32 copies of the lowest tops. DFT tried 2 of the lowest paths, and a lower one may exist. Moves between sites and conformers are taken to be faster than the step. One calculator jumped between all these structures, which is the likely cause of any warning on its trajectory's energy.", "known_errors": ["Against 15 barriers of small molecules on Ru, Rh, Ir and NiAl, derived from measurements (three are those of functionals that match molecular beams, one of them RPBE), the mean absolute error was 0.41 eV (46% of the mean size) in rev-vdW-DF2, 0.50 (55%) in r²SCAN+rVV10, 0.35 (39%) in optB88-vdW and 0.16 (18%) in RPBE. On average rev-vdW-DF2 put the 7 from the gas 0.56 eV (77%) too low, the 5 splittings on the surface 0.29 eV (31%) too low and the 3 recombinations 0.28 eV (22%) too high. In rev-vdW-DF2, 29 differences between them of over 0.2 eV (0.87 on average) were 58% off, and 86% had the right sign. So rev-vdW-DF2 missed our pass mark (0.2 eV and 25%, with differences under 50% off and 85% right in sign). RPBE met it. Trends between faces are barely tested. No measured case had a halogen, a precursor or a large ligand, or was on Mo or a silicide.", "A random 162 steps were searched again on PET-MAD alone, about three times as hard and from another seed. In rev-vdW-DF2 its top was over 0.1 eV lower (about 14% of a typical barrier) in 24, and that much higher in 11. Only 10 of the lower ones were converged saddles that lead to the products, and those were at most 0.5 eV lower.", "As a test of the program alone, VASP made r²SCAN+rVV10 single points on the same structures for 1099 steps of smaller fragments without spin. Its barriers differed from our DFT code's by a mean 0.004 eV (0.6% of their mean size), and by at most 0.03."], "outcome": "On the lowest proposed path DFT couldn't converge this step's saddle, so the barrier is only an estimate, which may be too high or too low. The top is no stationary point: DFT relaxed it with its reacting coordinates held where PET-MAD's path was highest, and with springs on any other bond within the adsorbate that was about to part. Its distances from the slab were held too, as a first relaxation slid away from that point or was otherwise unsound. ", "reaction_energy_eV": {"rev-vdW-DF2": -1.09, "r²SCAN+rVV10": -1.11, "optB88-vdW": -0.92, "RPBE": -0.55, "range": "0.56 eV, 61% of their mean size (0.19 eV without RPBE)", "signs": "agree"}, "in_rev-vdW-DF2": {"apart": {"SiH(CH3)3*": "no bond to the slab", "Si(CH3)3*": "Si to 3 Ni", "H*": "H to 3 Ni"}, "at_the_top": {"bonds_to_the_slab_Å": "none, and the nearest contact is 1.87 Å", "own_bonds_Å": {"C1–Si5": 1.87, "Si5–H6": 1.49, "Si5–C7": 1.88, "Si5–C11": 1.9}, "bader_charge_e": -0.0, "bader_charges_e": {"C1": -0.73, "Si5": 2.75, "C7": -0.7, "C11": -0.75}, "work_function_eV": {"clean": 5.33, "with_it": 4.53}, "moment_of_the_cell_μB": {"clean": 41.45, "with_it": 41.2}, "largest_move_of_a_slab_atom_Å": 0.12, "wavenumbers_cm-1": "33i 31 45 60 77 91 142 147 172 206 236 251 586 607 647 657 687 695 787 813 848 866 875 1125 1231 1244 1357 1373 1390 1405 1412 1415 2163 2575 2837 2848 2942 2966 2996 3010 3014 3018", "structure_Å": "C1 0.00 0.00 3.28; H2 -0.22 -1.07 3.39; H3 0.36 0.16 2.25; H4 0.84 0.25 3.95; Si5 -1.51 1.04 3.67; H6 -1.19 2.48 3.45; C7 -2.05 0.77 5.44; H8 -2.32 -0.29 5.61; H9 -2.93 1.38 5.69; H10 -1.25 1.03 6.15; C11 -2.96 0.58 2.53; H12 -2.76 -0.40 2.05; H13 -3.05 1.43 1.79; H14 -3.93 0.52 3.03"}}, "notes": ["SiH(CH3)3* is taken as it lands from the gas, with no full bond from its Si to the slab. A form with one may be much lower, and may be the one in which it lands on another face.", "In RPBE the reactant lies above the free molecule at this structure, so that method's rates here mean little."], "doubts": ["Some of these results are doubtful; see the notes after them."], "notes_on_the_results": {"doubts": ["On PET-MAD the molecule broke as it landed in 40 of 112 tries, so it probably also has a faster way to split than this one."]}, "run_times": ["a search for a fragment's poses with the learned potential PET-MAD (78 atoms): 753 s on 16 vCPUs (AMD EPYC).", "a search for a step's saddles with the learned potential PET-MAD (78 atoms): 2,125 s on 16 vCPUs (AMD EPYC).", "rev-vdW-DF2 search for a saddle and its ends in our DFT code, with the learned potential PET-MAD choosing the steps (78 atoms): 4,520 s on 16 vCPUs (AMD EPYC).", "rev-vdW-DF2 relaxation of a slab in our DFT code (64 atoms): 78 s on 16 vCPUs (AMD EPYC).", "rev-vdW-DF2 single point on a slab in our DFT code, with a search for lower electronic states, 3 runs (64 to 78 atoms): 123 to 481 s each on 16 vCPUs (AMD EPYC, Intel Xeon).", "r²SCAN+rVV10 single point on a slab in our DFT code, with a search for lower electronic states, 2 runs (64 to 78 atoms): 628 to 859 s each on 16 vCPUs (AMD EPYC).", "optB88-vdW single point on a slab in our DFT code, with a search for lower electronic states, 2 runs (64 to 78 atoms): 257 to 463 s each on 16 vCPUs (AMD EPYC, Intel Xeon).", "RPBE single point on a slab in our DFT code, with a search for lower electronic states, 2 runs (64 to 78 atoms): 187 to 231 s each on 16 vCPUs (AMD EPYC, Intel Xeon).", "searches for saddles and their ends with a learned potential, and not DFT (78 atoms): 44 s on one shared H100.", "rev-vdW-DF2 relaxation of a held top in our DFT code, with the learned potential PET-MAD choosing the steps (78 atoms): 135 s on 16 vCPUs (AMD EPYC).", "rev-vdW-DF2 force constants of an adsorbate by finite differences in our DFT code, 3 runs (78 atoms): 751 to 1,437 s each on 16 vCPUs (AMD EPYC, Intel Xeon)."]}